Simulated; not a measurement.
{"formula": "Mn3GeS7", "space_group": "P1", "property": "altermagnetism and spin splitting", "method": {"name": "r²SCAN+rVV10", "program": "dft", "known_error": "Its classing of a given order agreed with a second analysis for all 137 antiferromagnets in our tests, so it is as sure as the calculated order and structure."}, "notes": ["The remaining notes are on the crystal's structure and ground state.", "Without a U, the gap in r²SCAN+rVV10 of a compound with moments on an open d shell can be several times too narrow.", "r²SCAN+rVV10 can choose the wrong magnetic order, or give one to a crystal that really has none."], "structure": {"cell": {"a": 5.893, "b": 6.864, "c": 6.509, "alpha": 106.5, "beta": 114.46, "gamma": 91.04}, "sites": [["Mn", "1a", 0, 0, 0], ["Mn", "1a", 0.0326, 0.5088, 0.0072], ["Mn", "1a", 0.5422, 0.7339, 0.9796], ["Ge", "1a", 0.5296, 0.2664, 0.9538], ["S", "1a", 0.0935, 0.1922, 0.7883], ["S", "1a", 0.1045, 0.7062, 0.7965], ["S", "1a", 0.4721, 0.5678, 0.2245], ["S", "1a", 0.5545, 0.9328, 0.7528], ["S", "1a", 0.6017, 0.4218, 0.7224], ["S", "1a", 0.978, 0.8195, 0.2439], ["S", "1a", 0.9555, 0.316, 0.2356]], "relaxed_in": "r²SCAN+rVV10", "starting_structure": "a calculated one from the Alexandria database"}, "values": {"is_altermagnet": false, "largest_spin_moment_within_a_sphere_μB": 3.48}, "ground_state": {"method": "r²SCAN+rVV10", "program": "dft", "energy_above_hull_meV_per_atom": 109, "magnetic_order": "antiferromagnetic"}, "notes_on_the_results": {"notes": ["In the calculated order, spins are opposed in all of the Mn1–Mn3 pairs at 3.16 Å and in all of the Mn2–Mn3 pairs at 3.27 Å. An element's sites are numbered as they come in the structure. The real crystal's pattern can be another.", "It isn't an altermagnet, since a translation takes one spin's atoms to the other's, which makes the two spins' bands the same at every k-point. None of the orders that were searched is one."]}}